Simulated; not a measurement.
{"material": "amorphous Zr₉₀Ge₅Te₅ oxide", "nominal_atomic_percent": {"Ge": 1.67, "O": 66.67, "Te": 1.67, "Zr": 30.0}, "how_its_cells_were_made": "The learned potential PET-MAD-S 1.6 cooled 6 melts of about 100 atoms (starting temperature 3800 to 4100 K) at 83 to 90 K/ps, with its pressure corrected to DFT's, to 45% of their starting temperature, and then to 300 K in a few ps. VASP, in r²SCAN+rVV10 without spin, then relaxed each glass's atoms and volume at 0 K. Springs kept the hot anions from pairing. So fast a quench leaves more disorder than a real glass has, and the composition may really crystallise or unmix.", "cells": 6, "density": {"method": "The volume that VASP's r²SCAN+rVV10 gave after the learned potential's quench.", "known_error": "It was 4% from the measured density (root mean square) in 45 oxide glasses and dense films.", "g_per_cm3": 5.43}, "thermal_conductivity": {"method": "Calculated by the harmonic theory of Allen and Feldman, in r²SCAN+rVV10 without spin, by our plane-wave PAW DFT code. That relaxed each cell's atoms again at its volume, to 0.003 eV/Å, and found its force constants by perturbation theory, at 500 eV and Γ. They were interpolated to 4×4×4 wavevectors, with the long-ranged forces of the Born charges. A mode's diffusivity sums its couplings to the others by the heat flux, and we gave that sum's delta function a Gaussian's standard deviation of 1.1 to 1.2 meV, which is four spacings of the lower half of the modes. The modes have Bose–Einstein statistics, and the structure is frozen at every temperature. Anharmonicity, the long free paths of sound waves, any electrons' heat and a film's interfaces are left out.", "known_error": "It usually reads low, and it failed its check on films. For about 55 bulk oxide glasses at room temperature, it gave a median 0.8 of the measured value, and 0.65 to 1.1 for eight in ten. About a quarter of those were measured as diffusivities, which we multiplied by our own heat capacities. For 19 oxide and nitride films the median was 0.8 too, but that range was 0.5 to 1.6, and it predicted the changes between one laboratory's films no better than assuming none. In–Zn and In–Ga–Zn oxides read 0.45 to 0.75, and no oxide of Hf or Zr could be checked. Other temperatures are nearly unchecked, and the cold values can be much lower still, as Si₃N₄'s was at 100 K.", "numerical_tests": "In tests on three to fourteen oxide cells each, other k-points, a higher cutoff or HSE06 moved the value at 300 K by under 2%. Twice the atoms moved Al₂O₃'s by 2%, and SiO₂'s by −1 ± 8%. VASP's force constants, with our own sum, agreed within 3% in two cells.", "cautions": ["Some of these results are doubtful; see the notes after them."], "at_300_k_w_per_m_k": 1.01, "its_standard_error_over_the_cells": 0.03, "by_cell_at_300_k_w_per_m_k": {"1": 0.928, "2": 0.925, "3": 1.02, "4": 1.01, "5": 1.06, "6": 1.09}, "thermal_diffusivity_at_300_k_mm2_per_s": 0.406, "by_temperature_w_per_m_k": {"100 K": 0.482, "150 K": 0.688, "200 K": 0.834, "250 K": 0.936, "300 K": 1.01, "400 K": 1.09, "500 K": 1.14, "600 K": 1.17}, "notes_on_the_results": {"cautions": ["In cell 1, some interpolated modes away from Γ are imaginary, and are left out."]}}, "minimum_thermal_conductivity": {"method": "Cahill and Pohl's formula, for comparison, with the speeds of sound from Voigt's averages of VASP's r²SCAN+rVV10 elastic constants. For those a learned potential proposed how the ions follow a strain.", "known_error": "For about 75 oxides and nitrides, the value at 300 K was a median 1.0 times the measured one, and 0.7 to 1.6 for eight in ten. Such cells' Young's moduli average about a fifth under the measured ones, so the speeds are probably a tenth low.", "longitudinal_and_transverse_speeds_km_per_s": [5.89, 3.05], "at_300_k_w_per_m_k": 1.1, "at_high_temperature_w_per_m_k": 1.2}, "thermodynamics": {"method": "Our harmonic sums over the same r²SCAN+rVV10 modes of our DFT code, at constant volume.", "known_error": "They weren't checked against measurements. They leave out anharmonicity, expansion, the glass transition and the configurational entropy.", "heat_capacity_j_per_g_k": {"100 K": 0.175, "150 K": 0.277, "200 K": 0.356, "250 K": 0.414, "300 K": 0.456, "400 K": 0.509, "500 K": 0.539, "600 K": 0.557}, "vibrational_entropy_at_300_k_j_per_k_and_mole_of_atoms": 18.8, "zero_point_energy_mev_per_atom": 68.5}, "vibrations": {"method": "Our sums over the same harmonic r²SCAN+rVV10 modes and Allen–Feldman diffusivities of our DFT code, with the cells pooled. A participation ratio is 1 where all atoms share a mode's energy equally.", "known_error": "They weren't checked against measurements. In four cells of various glasses, VASP's wavenumbers agreed within about 5 cm⁻¹ (root mean square). So small a cell describes the lowest band poorly, and overstates a localised mode's participation ratio.", "columns": ["per cent of the modes", "their mean diffusivity in mm²/s", "per cent of the conductivity at 300 K", "their mean participation ratio at Γ", "per cent of the infrared intensity at Γ, by the Born charges of every cell"], "by_wavenumber_per_cm": {"0 to 50": [1.1, 1.326, 4.6, 0.22, 0.2], "50 to 100": [5.2, 0.659, 11.0, 0.29, 0.7], "100 to 150": [8.5, 0.518, 14.0, 0.33, 1.4], "150 to 200": [9.2, 0.47, 13.3, 0.37, 2.8], "200 to 250": [9.3, 0.428, 11.7, 0.43, 6.3], "250 to 300": [9.2, 0.376, 9.8, 0.44, 12.2], "300 to 350": [8.4, 0.341, 7.7, 0.46, 15.0], "350 to 400": [8.0, 0.312, 6.2, 0.42, 15.5], "400 to 450": [7.8, 0.322, 5.9, 0.39, 13.7], "450 to 500": [7.2, 0.312, 4.9, 0.37, 9.7], "500 to 550": [6.4, 0.286, 3.6, 0.33, 8.6], "550 to 600": [5.2, 0.269, 2.5, 0.3, 5.1], "600 to 650": [3.3, 0.271, 1.4, 0.28, 2.7], "650 to 700": [3.6, 0.285, 1.5, 0.28, 1.9], "700 to 750": [3.6, 0.252, 1.2, 0.24, 1.8], "750 to 800": [2.7, 0.183, 0.6, 0.15, 1.4], "800 to 850": [1.3, 0.131, 0.2, 0.08, 0.8], "850 to 900": [0.1, 0.037, 0.0, 0.03, 0.1], "900 to 950": [0.1, 0.028, 0.0, 0.02, 0.1]}}, "dielectric_response": {"method": "Perturbation theory in r²SCAN+rVV10 by our DFT code, on a shifted 2×2×2 mesh, with the ions' part from the harmonic modes at Γ. One soft mode can dominate that part in a cell, so these are medians over every cell.", "known_error": "These weren't themselves checked against measurements. In 356 oxide cells both constants were a median 2% above those of a method in VASP, whose static constant erred by about 25% against measured oxides. That one was 1.6 to 1.8 times too high for five of nine films with much La or Zr, and only 0.4 to 0.6 of the four highest measured constants, those of Nb₂O₅, SrTa₂O₆, LaLuO₃ and a bismuth borate.", "electronic_dielectric_constant": 4.66, "static_dielectric_constant": 23.2, "mean_born_charges_e": {"Ge": 3.85, "O": -2.54, "Te": 4.55, "Zr": 5.18}}, "run_times": ["r²SCAN+rVV10 relaxation, perturbation theory with a field and Allen–Feldman sums in our DFT code, 6 runs (99 to 102 atoms): 527 to 666 s each on 16 vCPUs (AMD EPYC, Intel Xeon)."]}